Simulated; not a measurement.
{"formula": "SrYMnS4", "space_group": "P-1", "property": "effective masses", "method": {"name": "r²SCAN without spin–orbit coupling or phonons, as the bare bands' conductivity masses, averaged over each edge's carriers at 300 K", "program": "The DFT code and BoltzTraP2 26.3.1"}, "notes": ["A carrier's mass is the harmonic mean over directions.", "The distance to the next band is the least at one k-point, among the states within 0.1 eV of the edge.", "The moments are held in their order, which a real crystal may have lost at 300 K. Another order, even of nearly the same energy, can halve or double a heavy mass.", "The remaining notes are on the crystal's structure and ground state.", "r²SCAN can choose the wrong magnetic order, or give one to a crystal that really has none."], "caution": "Some of these results are doubtful; see the notes after them.", "values": {"electron_mass_mₑ": 5.8, "electron_masses_by_direction_mₑ": {"at 12° from the normal to the bc plane": 2.6, "at 21° from b": 8.9, "at 15° from [011]": 35}, "electron_density_of_states_mass_mₑ": 8.4, "effective_density_of_conduction_states_at_300_K_per_cm3": 6.1e+20, "distance_to_the_next_conduction_band_of_its_spin_eV": 0.01, "hole_mass_mₑ": 3.1, "hole_masses_by_direction_mₑ": {"at 11° from [011]": 1.7, "at 6° from [110]": 3.8, "at 15° from [1−11]": 8.7}, "hole_density_of_states_mass_mₑ": 4.3, "effective_density_of_valence_states_at_300_K_per_cm3": 2.2e+20, "distance_to_the_next_valence_band_of_its_spin_eV": 0.01}, "structure": {"cell": {"a": 6.457, "b": 6.79, "c": 7.985, "alpha": 105.35, "beta": 91.57, "gamma": 103.15}, "sites": [["Sr", "2i", 0.2034, 0.2751, 0.4492], ["Y", "2i", 0.1873, 0.2795, 0.9419], ["Mn", "2i", 0.3562, 0.798, 0.8299], ["S", "2i", 0.0323, 0.5399, 0.7789], ["S", "2i", 0.2325, 0.9784, 0.6526], ["S", "2i", 0.2703, 0.9848, 0.1116], ["S", "2i", 0.494, 0.4927, 0.2176]], "relaxed_in": "r²SCAN", "starting_structure": "a calculated one from the Alexandria database"}, "ground_state": {"method": "r²SCAN", "program": "dft", "energy_above_hull_meV_per_atom": 86, "magnetic_order": "antiferromagnetic"}, "notes_on_the_results": {"notes": ["The magnetic cell is twice as large as the crystal's primitive cell. That folds the bands, so the next band can be the same one, brought from another wavevector.", "The remaining notes are on the crystal's structure and ground state.", "The crystal's relaxation began in space group P2_1/m with 14 atoms in the primitive cell, and didn't keep that symmetry.", "Without a U, the gap in r²SCAN of a compound with moments on an open d shell can be several times too narrow."], "on_the_method": {"known_error": "We have no test on magnets or on bands as narrow as its electrons' and holes', whose masses depend strongly on the functional, and whose real carriers often hop as small polarons."}}, "run_times": {"this_property": ["r²SCAN single point with band energies, 5 runs (28 atoms, 60 k-points, spin-polarised): from 49 s (bands at 51 k-points) to 10 min (bands at 299 k-points) on 16 vCPUs (Intel Xeon), summing to 29 min.", "r²SCAN single point with band energies (28 atoms, 60 k-points, bands at 2 k-points, spin-polarised): 1.8 min on 4 vCPUs (Intel Xeon).", "BoltzTraP2, band interpolation and Boltzmann transport (28 atoms, 16 bands, 581 irreducible k-points): 10 s on 4 vCPUs (AMD EPYC).", "Together these used 7.9 vCPU-hours."]}}